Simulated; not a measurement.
{"formula": "Fe2TiO5", "space_group": "C2/c", "property": "shifts of the vibrations at Γ with pressure", "method": {"name": "harmonic modes at Γ, from force constants by displacements in r²SCAN+U, in cells with 2% less and more volume, with the shape and atoms relaxed, in the same magnetic order", "program": "The DFT code, with our own scripts for the modes and their slopes", "known_error": "We haven't tested a magnet's slopes against measurement, but in 14 insulators without moments, half of 62 measured slopes, all under 10 cm⁻¹ per GPa, were met within 0.4."}, "notes": ["A Grüneisen parameter is −d ln ν/d ln V, and a slope is that times the frequency over the bulk modulus, both at zero pressure and 0 K.", "In our tests, two codes' Grüneisen parameters differed by up to 0.15 for lines above 170 cm⁻¹, and mostly by up to 0.4 for those from 90 to 150, and none under 90 was compared. For a line near 90 cm⁻¹ that pressure softens fast, they were −5.9 and −4.4.", "Polar modes are taken at their transverse frequencies.", "The cell's angles change too, so the axes' changes needn't add up to the volume's.", "The remaining notes are on the crystal's structure and ground state.", "A real form can lie above another if it is made at high pressure or temperature. DFT can also misrank two forms, as r²SCAN puts rutile above anatase, and hcp Co above bcc.", "In our tests on oxides, the gap in r²SCAN with a U missed measured ones by 0.5 eV on average, and was about as often too wide as too narrow.", "r²SCAN+U can choose the wrong magnetic order, or give one to a crystal that really has none."], "values": {"highest_mode_slope_cm-1_per_GPa": 4.9, "highest_mode_gruneisen_parameter": 1.33, "least_gruneisen_parameter_of_modes_from_50_cm-1": 0.22, "modes": [{"frequency_cm-1": 95, "symmetry": "Bu", "allowed_in": "infrared", "gruneisen_parameter": 13.7, "slope_cm-1_per_GPa": 6.4, "kinetic_energy_and_motion": "Ti 78%, Fe 16%"}, {"frequency_cm-1": 144, "symmetry": "Au", "allowed_in": "infrared", "gruneisen_parameter": 1.6, "slope_cm-1_per_GPa": 1.1, "kinetic_energy_and_motion": "Ti 53%, O 26%, Fe 21%"}, {"frequency_cm-1": 153, "symmetry": "Ag", "allowed_in": "Raman", "gruneisen_parameter": 0.3, "slope_cm-1_per_GPa": 0.2, "kinetic_energy_and_motion": "Fe 87%"}, {"frequency_cm-1": 157, "symmetry": "Bg", "allowed_in": "Raman", "gruneisen_parameter": 1.1, "slope_cm-1_per_GPa": 0.8, "kinetic_energy_and_motion": "Fe 89%"}, {"frequency_cm-1": 174, "symmetry": "Bu", "allowed_in": "infrared", "gruneisen_parameter": 1.93, "slope_cm-1_per_GPa": 1.6, "kinetic_energy_and_motion": "Fe 56%, Ti 33%"}, {"frequency_cm-1": 187, "symmetry": "Au", "allowed_in": "infrared", "gruneisen_parameter": 1.82, "slope_cm-1_per_GPa": 1.7, "kinetic_energy_and_motion": "Fe 84%"}, {"frequency_cm-1": 196, "symmetry": "Ag", "allowed_in": "Raman", "gruneisen_parameter": 1.47, "slope_cm-1_per_GPa": 1.4, "kinetic_energy_and_motion": "Fe 91%"}, {"frequency_cm-1": 200, "symmetry": "Bg", "allowed_in": "Raman", "gruneisen_parameter": 0.22, "slope_cm-1_per_GPa": 0.2, "kinetic_energy_and_motion": "O 80%, Fe 20%"}, {"frequency_cm-1": 211, "symmetry": "Au", "allowed_in": "infrared", "gruneisen_parameter": 1.23, "slope_cm-1_per_GPa": 1.3, "kinetic_energy_and_motion": "O 70%, Fe 26%"}, {"frequency_cm-1": 211, "symmetry": "Bu", "allowed_in": "infrared", "gruneisen_parameter": 0.93, "slope_cm-1_per_GPa": 1.0, "kinetic_energy_and_motion": "O 56%, Fe 28%, Ti 17%"}, {"frequency_cm-1": 241, "symmetry": "Bu", "allowed_in": "infrared", "gruneisen_parameter": 1.11, "slope_cm-1_per_GPa": 1.3, "kinetic_energy_and_motion": "O 70%, Fe 29%"}, {"frequency_cm-1": 246, "symmetry": "Au", "allowed_in": "infrared", "gruneisen_parameter": 1.43, "slope_cm-1_per_GPa": 1.7, "kinetic_energy_and_motion": "O 76%"}, {"frequency_cm-1": 272, "symmetry": "Bg", "allowed_in": "Raman", "gruneisen_parameter": 2.03, "slope_cm-1_per_GPa": 2.7, "kinetic_energy_and_motion": "Fe 76%, O 24%"}, {"frequency_cm-1": 278, "symmetry": "Ag", "allowed_in": "Raman", "gruneisen_parameter": 0.66, "slope_cm-1_per_GPa": 0.9, "kinetic_energy_and_motion": "O 55%, Fe 45%"}, {"frequency_cm-1": 287, "symmetry": "Bu", "allowed_in": "infrared", "gruneisen_parameter": 0.76, "slope_cm-1_per_GPa": 1.1, "kinetic_energy_and_motion": "O 50%, Ti 44%"}, {"frequency_cm-1": 298, "symmetry": "Bg", "allowed_in": "Raman", "gruneisen_parameter": 1.62, "slope_cm-1_per_GPa": 2.4, "kinetic_energy_and_motion": "Fe 70%, O 30%"}, {"frequency_cm-1": 313, "symmetry": "Bu", "allowed_in": "infrared", "gruneisen_parameter": 1.07, "slope_cm-1_per_GPa": 1.6, "kinetic_energy_and_motion": "O 77%"}, {"frequency_cm-1": 313, "symmetry": "Ag", "allowed_in": "Raman", "gruneisen_parameter": 1.06, "slope_cm-1_per_GPa": 1.6, "kinetic_energy_and_motion": "O 70%, Fe 30%"}, {"frequency_cm-1": 333, "symmetry": "Au", "allowed_in": "infrared", "gruneisen_parameter": 1.12, "slope_cm-1_per_GPa": 1.8, "kinetic_energy_and_motion": "Ti 68%, O 23%"}, {"frequency_cm-1": 340, "symmetry": "Au", "allowed_in": "infrared", "gruneisen_parameter": 2.04, "slope_cm-1_per_GPa": 3.4, "kinetic_energy_and_motion": "O 70%, Fe 19%"}, {"frequency_cm-1": 356, "symmetry": "Bg", "allowed_in": "Raman", "gruneisen_parameter": 0.56, "slope_cm-1_per_GPa": 1.0, "kinetic_energy_and_motion": "O 84%, Fe 16%"}, {"frequency_cm-1": 365, "symmetry": "Ag", "allowed_in": "Raman", "gruneisen_parameter": 1.45, "slope_cm-1_per_GPa": 2.6, "kinetic_energy_and_motion": "O 84%, Fe 16%; stretches Fe–O"}, {"frequency_cm-1": 372, "symmetry": "Bu", "allowed_in": "infrared", "gruneisen_parameter": 1.69, "slope_cm-1_per_GPa": 3.1, "kinetic_energy_and_motion": "Ti 47%, O 28%, Fe 25%; stretches Ti–O"}, {"frequency_cm-1": 382, "symmetry": "Au", "allowed_in": "infrared", "gruneisen_parameter": 1.25, "slope_cm-1_per_GPa": 2.3, "kinetic_energy_and_motion": "Ti 49%, O 42%"}, {"frequency_cm-1": 383, "symmetry": "Bu", "allowed_in": "infrared", "gruneisen_parameter": 2.08, "slope_cm-1_per_GPa": 3.9, "kinetic_energy_and_motion": "O 79%; stretches Fe–O"}, {"frequency_cm-1": 399, "symmetry": "Bg", "allowed_in": "Raman", "gruneisen_parameter": 1.12, "slope_cm-1_per_GPa": 2.2, "kinetic_energy_and_motion": "O 87%"}, {"frequency_cm-1": 413, "symmetry": "Bu", "allowed_in": "infrared", "gruneisen_parameter": 2.11, "slope_cm-1_per_GPa": 4.3, "kinetic_energy_and_motion": "O 67%, Ti 20%; stretches Ti–O and Fe–O"}, {"frequency_cm-1": 415, "symmetry": "Au", "allowed_in": "infrared", "gruneisen_parameter": 0.93, "slope_cm-1_per_GPa": 1.9, "kinetic_energy_and_motion": "Fe 45%, Ti 30%, O 25%"}, {"frequency_cm-1": 418, "symmetry": "Ag", "allowed_in": "Raman", "gruneisen_parameter": 1.12, "slope_cm-1_per_GPa": 2.3, "kinetic_energy_and_motion": "O 83%, Fe 17%"}, {"frequency_cm-1": 437, "symmetry": "Au", "allowed_in": "infrared", "gruneisen_parameter": 1.49, "slope_cm-1_per_GPa": 3.2, "kinetic_energy_and_motion": "O 59%, Ti 22%, Fe 19%; stretches Fe–O and Ti–O"}, {"frequency_cm-1": 440, "symmetry": "Bg", "allowed_in": "Raman", "gruneisen_parameter": 1.29, "slope_cm-1_per_GPa": 2.8, "kinetic_energy_and_motion": "O 98%; stretches Fe–O"}, {"frequency_cm-1": 455, "symmetry": "Ag", "allowed_in": "Raman", "gruneisen_parameter": 1.65, "slope_cm-1_per_GPa": 3.7, "kinetic_energy_and_motion": "O 95%; stretches Fe–O and Ti–O"}, {"frequency_cm-1": 474, "symmetry": "Bu", "allowed_in": "infrared", "gruneisen_parameter": 1.47, "slope_cm-1_per_GPa": 3.4, "kinetic_energy_and_motion": "O 96%"}, {"frequency_cm-1": 478, "symmetry": "Au", "allowed_in": "infrared", "gruneisen_parameter": 1.57, "slope_cm-1_per_GPa": 3.7, "kinetic_energy_and_motion": "O 85%; stretches Ti–O"}, {"frequency_cm-1": 502, "symmetry": "Bg", "allowed_in": "Raman", "gruneisen_parameter": 1.64, "slope_cm-1_per_GPa": 4.0, "kinetic_energy_and_motion": "O 99%; stretches Ti–O"}, {"frequency_cm-1": 534, "symmetry": "Bg", "allowed_in": "Raman", "gruneisen_parameter": 1.77, "slope_cm-1_per_GPa": 4.7, "kinetic_energy_and_motion": "O 93%; stretches Fe–O"}, {"frequency_cm-1": 534, "symmetry": "Ag", "allowed_in": "Raman", "gruneisen_parameter": 1.41, "slope_cm-1_per_GPa": 3.7, "kinetic_energy_and_motion": "O 97%; stretches Fe–O"}, {"frequency_cm-1": 545, "symmetry": "Bu", "allowed_in": "infrared", "gruneisen_parameter": 1.92, "slope_cm-1_per_GPa": 5.1, "kinetic_energy_and_motion": "O 97%; stretches Fe–O and Ti–O"}, {"frequency_cm-1": 577, "symmetry": "Au", "allowed_in": "infrared", "gruneisen_parameter": 1.8, "slope_cm-1_per_GPa": 5.1, "kinetic_energy_and_motion": "O 91%; stretches Fe–O"}, {"frequency_cm-1": 580, "symmetry": "Ag", "allowed_in": "Raman", "gruneisen_parameter": 1.82, "slope_cm-1_per_GPa": 5.2, "kinetic_energy_and_motion": "O 95%; stretches Fe–O"}, {"frequency_cm-1": 615, "symmetry": "Bg", "allowed_in": "Raman", "gruneisen_parameter": 1.4, "slope_cm-1_per_GPa": 4.2, "kinetic_energy_and_motion": "O 97%; stretches Fe–O"}, {"frequency_cm-1": 653, "symmetry": "Au", "allowed_in": "infrared", "gruneisen_parameter": 1.48, "slope_cm-1_per_GPa": 4.8, "kinetic_energy_and_motion": "O 91%; stretches Fe–O and Ti–O"}, {"frequency_cm-1": 663, "symmetry": "Bu", "allowed_in": "infrared", "gruneisen_parameter": 1.46, "slope_cm-1_per_GPa": 4.8, "kinetic_energy_and_motion": "O 97%; stretches Fe–O"}, {"frequency_cm-1": 684, "symmetry": "Ag", "allowed_in": "Raman", "gruneisen_parameter": 1.36, "slope_cm-1_per_GPa": 4.6, "kinetic_energy_and_motion": "O 99%; stretches Fe–O and Ti–O"}, {"frequency_cm-1": 745, "symmetry": "Bg", "allowed_in": "Raman", "gruneisen_parameter": 1.33, "slope_cm-1_per_GPa": 4.9, "kinetic_energy_and_motion": "O 97%; stretches Ti–O and Fe–O"}], "bulk_modulus_GPa": 204, "percent_change_of_axes_for_1_percent_of_volume": {"a": 0.4, "b": 0.29, "c": 0.37}}, "structure": {"cell": {"a": 10.143, "b": 5.028, "c": 7.053, "beta": 111.07}, "sites": [["Fe", "8f", 0.1353, 0.4954, 0.2282], ["Ti", "4a", 0, 0, 0], ["O", "4e", 0, 0.8135, 0.25], ["O", "8f", 0.0823, 0.3333, 0.4505], ["O", "8f", 0.1849, 0.1523, 0.1503]], "relaxed_in": "r²SCAN+U (U = 2.5 eV on Fe and 1.4 eV on Ti)", "starting_structure": "a calculated one from the Materials Project"}, "ground_state": {"method": "r²SCAN+U", "program": "dft", "energy_above_hull_meV_per_atom": 32, "magnetic_order": "antiferromagnetic"}, "notes_on_the_results": {"notes": ["A separate calculation of its harmonic spectrum, by frozen waves, found no imaginary mode at its own wavevectors.", "The remaining notes are on the crystal's structure and ground state.", "Another structure of this formula, one from the Materials Project in space group Cmc2_1, lies 13 meV per atom below the crystal."]}, "run_times": {"this_property": ["r²SCAN+U relaxation in a fixed cell, 7 runs (32 atoms, 120 k-points, spin-polarised): from 35 s (1 step) to 77 s (4 steps) on 16 vCPUs (AMD EPYC), summing to 7.2 min.", "r²SCAN+U finite-difference Γ-point phonons with their ground state, 3 runs (32 atoms, 50 k-points, spin-polarised): 11 to 29 min each on 16 vCPUs, summing to 60 min.", "Together these used 18 vCPU-hours."]}}